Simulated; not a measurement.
{"molecule": "Ta(NtBu)(NEtMe)", "what": "The cross section and rate for the ionisation of (tert-butylimido)(ethylmethylamido)tantalum by electrons, with its polarisability, in the gas", "formula": "C7H17N2Ta", "ligands": {"NtBu": "tert-butylimido", "NEtMe": "ethylmethylamido"}, "about": "Each species is calculated as one molecule in vacuum, in its lowest form found. Molecules are chosen to fill series, and some have never been made.", "series": ["The ions of Ta(NtBu)X, in the gas", "The ions of Ta(NtBu)(NEtMe)ₙ, in the gas"], "method": {"structure": "The lowest form found of the neutral, a singlet, from starts that the learned potential OrbMol-v2 proposed. It was relaxed in ωB97X-D3(BJ), in PySCF.", "cross_section": "The binary-encounter-Bethe (BEB) model of Kim and Rudd (Phys. Rev. A 50, 3954), a formula with no fitted constant, on the binding and kinetic energies of Hartree–Fock orbitals from PySCF 2.15.1. Those are in def2-TZVP. The level with the largest share (80%) of the orbital that ωB97X-D3(BJ)'s ion lacks is moved to ωB97M-V's vertical ionisation energy, as is any that lies above that, and the others keep Hartree–Fock's energies, which are often too deep. The rates depend strongly on those levels, so they're rougher than the peak. It's the total over all the ions that a collision gives, but leaves out excitation followed by autoionisation. Orbitals of like energies are listed together. Atoms beyond Ne have that basis uncontracted, and SBKJC core potentials, after Huo and Kim (Chem. Phys. Lett. 319, 576). Ionisation from those cores is left out.", "on_G₀W₀'s_levels": "The same sum, on ωB97X-D3(BJ)'s orbitals in that basis, with their binding energies from PySCF's G₀W₀ (density-fitted, by analytic continuation), and with no level moved. Each estimates a band of the photoelectron spectrum, without spin–orbit coupling, though beyond about 20 eV a real band often breaks up into satellites. Levels that DFT puts deeper than 40 eV only keep DFT's energies, and are marked so. A level's make-up is Löwdin's, in the free atoms' orbitals. Each spin has levels of its own, which only roughly stand for the ion's multiplets.", "dipole_and_polarisability": "ωB97M-V without its VV10 term, in PySCF, with all electrons in x2c-TZVPPall and diffuse functions. The polarisability is the electronic part alone, from the dipole in small static fields."}, "checks_against_measurements": ["On 1 measured peak cross section of a transition metal's compound, BEB on Hartree–Fock's levels is off by 0.30 Å² (2.0%), but that is too few to judge. BEB on G₀W₀'s levels is off by 9.7%.", "The rates, and the cross sections away from the peak, aren't checked.", "On 23 measured first photoelectron bands of transition metals' compounds (mostly closed shells), G₀W₀ is off by a mean of 0.25 eV (2.6%) and at most 0.7 eV, which passes the limit of 5% that was set beforehand. Their deeper levels aren't checked.", "On 16 measured polarisabilities (of hydrides, halides, three metallocenes and OsO4), ωB97M-V is off by a mean of 0.31 Å³ (3.6%), which passes the limit of 6% that was set beforehand, as do its trends. It had no case like this one, so this counts as unchecked."], "vertical_ionisation_energy_eV": {"ωB97M-V": 6.17, "PBE0-D3(BJ)": 5.92, "r²SCAN-D4": 5.84, "B2GP-PLYP-D3(BJ)": 5.97}, "Hartree–Fock_orbitals_[binding_eV,kinetic_eV,electrons]": [[6.8, 17.9, 1, "moved to the ionisation energy"], [7.9, 26.2, 1], [9.8, 39.6, 2], [10.1, 40.3, 3], [10.3, 40.8, 1], [12.8, 34.6, 6], [13.3, 40.0, 2], [13.7, 28.7, 2], [13.8, 33.8, 2], [14.2, 31.4, 2], [14.6, 26.9, 4], [15.3, 30.6, 4], [16.2, 26.9, 4], [16.6, 30.5, 4], [17.5, 28.9, 2], [18.0, 28.4, 2], [19.6, 41.0, 2], [22.0, 37.8, 2], [25.0, 35.8, 6], [26.2, 47.7, 2], [27.6, 37.0, 2], [31.0, 42.1, 2], [32.6, 46.9, 2], [48.7, 47.1, 2], [49.8, 45.7, 4], [88.1, 35.9, 2], [305.7, 435.9, 14], [422.7, 601.9, 4]], "BEB_cross_section_Å²": {"8 eV": 0.564, "10 eV": 1.38, "12 eV": 2.68, "15 eV": 5.18, "20 eV": 11.0, "30 eV": 19.6, "50 eV": 26.5, "70 eV": 27.9, "100 eV": 27.0, "200 eV": 21.4, "500 eV": 12.5, "1000 eV": 7.57}, "its_peak": {"eV": 72, "Å²": 27.9}, "BEB_rate_coefficient_for_Maxwellian_electrons_m³_per_s": {"kT = 2 eV": {"value": 1.9e-15, "with_the_methods'_highest_and_lowest_ionisation_energies": [1.9e-15, 2.2e-15]}, "kT = 3 eV": {"value": 9.3e-15, "with_the_methods'_highest_and_lowest_ionisation_energies": [9.3e-15, 1e-14]}, "kT = 5 eV": {"value": 4.6e-14, "with_the_methods'_highest_and_lowest_ionisation_energies": [4.6e-14, 4.8e-14]}, "kT = 10 eV": {"value": 2.1e-13, "with_the_methods'_highest_and_lowest_ionisation_energies": [2.1e-13, 2.1e-13]}}, "on_G₀W₀'s_levels": {"G₀W₀_levels_[binding_eV,kinetic_eV,electrons,make-up]": [[6.2, 21.1, 2, "56% Ta 6s, 33% Ta 5d"], [9.0, 41.8, 4, "57% N 2p"], [9.3, 41.2, 2, "52% N 2p, 25% Ta 5d"], [11.8, 38.1, 2, "35% C 2p, 30% H 1s"], [12.0, 34.0, 4, "62% C 2p, 27% H 1s"], [12.2, 41.0, 2, "41% C 2p, 26% N 2p"], [12.8, 34.6, 2, "44% C 2p, 34% H 1s"], [12.9, 29.4, 2, "56% C 2p, 41% H 1s"], [13.3, 32.1, 2, "59% C 2p, 30% H 1s"], [13.7, 27.5, 4, "58% C 2p, 34% H 1s"], [14.2, 31.2, 4, "59% C 2p, 28% H 1s"], [15.0, 27.7, 4, "65% C 2p, 24% H 1s"], [15.1, 33.3, 2, "49% C 2p, 20% H 1s"], [15.4, 29.7, 2, "54% C 2p, 23% H 1s"], [16.1, 30.0, 2, "53% C 2p, 21% H 1s"], [16.5, 29.0, 2, "51% C 2p, 23% H 1s"], [17.4, 41.2, 2, "31% C 2p, 22% H 1s"], [19.6, 38.7, 2, "31% H 1s, 25% C 2p"], [22.1, 36.7, 6, "44% C 2s, 31% H 1s"], [22.4, 48.2, 2, "33% N 2s, 23% C 2s"], [24.2, 38.0, 2, "54% C 2s, 26% H 1s"], [26.3, 42.4, 2, "48% C 2s, 21% N 2s"], [27.6, 47.4, 2, "41% N 2s, 28% C 2s"], [44.6, 46.2, 6, "96% Ta 5p", "DFT's"], [78.9, 36.4, 2, "97% Ta 5s", "DFT's"], [279.8, 435.5, 14, "99% C 1s", "DFT's"], [391.7, 601.3, 4, "100% N 1s", "DFT's"]], "BEB_cross_section_Å²": {"8 eV": 0.997, "10 eV": 2.33, "12 eV": 3.95, "15 eV": 7.49, "20 eV": 14.5, "30 eV": 24.1, "50 eV": 31.2, "70 eV": 32.3, "100 eV": 31.0, "200 eV": 24.2, "500 eV": 14.0, "1000 eV": 8.44}, "its_peak": {"eV": 68, "Å²": 32.3}, "BEB_rate_coefficient_for_Maxwellian_electrons_m³_per_s": {"kT = 2 eV": 2.9e-15, "kT = 3 eV": 1.4e-14, "kT = 5 eV": 6.2e-14, "kT = 10 eV": 2.6e-13}, "agreement": "Its first level, at 6.17 eV, is 1% above ωB97M-V's vertical ionisation energy without its spin–orbit shift. Its peak is 16% above that on Hartree–Fock's levels, and its rate at kT = 3 eV is 46% above theirs."}, "in_ωB97M-V": {"dipole_moment_D": 2.47, "mean_polarisability_Å³": 27.0}, "atoms_in_ωB97X-D3(BJ)_Å": "Ta 0.000 0.000 0.000; C 3.992 0.260 0.517; C 2.802 0.226 1.487; C 2.896 -1.007 2.397; C 2.769 1.510 2.329; N 1.581 0.143 0.722; H 4.006 -0.650 -0.101; H 4.944 0.325 1.069; H 3.914 1.131 -0.152; H 3.826 -0.987 2.988; H 2.882 -1.928 1.794; H 2.043 -1.038 3.092; H 1.909 1.497 3.017; H 3.691 1.610 2.925; H 2.673 2.392 1.678; C -1.174 -1.778 3.414; C -1.156 -0.344 2.888; N -1.274 -0.263 1.440; C -2.615 -0.476 0.904; H -0.341 -2.352 2.979; H -2.113 -2.295 3.162; H -1.071 -1.789 4.511; H -0.212 0.143 3.170; H -1.971 0.243 3.352; H -3.325 0.285 1.271; H -3.009 -1.479 1.138; H -2.607 -0.395 -0.204", "run_times": ["ωB97X-D3(BJ) relaxations of a neutral species, with its vibrations, and its single points in four functionals and with spin–orbit coupling, and its ions at that structure, its Hartree–Fock orbitals and its dipole in small fields, in PySCF (27 atoms): 4,978 s on 16 vCPUs (AMD EPYC).", "ωB97X-D3(BJ) single points of a neutral and its cation, with the neutral's Hartree–Fock orbitals and G0W0 levels, in PySCF (27 atoms): 563 s on 16 vCPUs (Intel Xeon)."]}